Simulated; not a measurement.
{"formula": "InSbS2", "space_group": "R-3m", "property": "Mössbauer parameters", "of": {"nucleus": "121Sb"}, "method": {"name": "r²SCAN+rVV10", "program": "dft", "known_error": "In our tests its isomer shifts missed 16 measured ones by 0.5 mm/s on average, and its quadrupole couplings missed 83 measured ones of various elements, three of them Sb's, by 10% in the median."}, "notes": ["The parameters are for atoms at rest. Velocities are for the γ ray of 37.13 keV. The coupling is eQVzz, for the ground level's tabulated quadrupole moment Q of −543 mb (Stone, IAEA, INDC(NDS)-0833, 2021).", "The isomer shift is against InSb, from the density at the nucleus by a straight line that is fitted to the measured shifts of 16 sites. In our tests that line put InSb itself at +0.47 mm/s, and not at zero. How well it ranks similar crystals hasn't been tested.", "Spin–orbit coupling is left out, which can move the gradients at and beside In and Sb. In our tests it moved some heavy elements' by next to nothing, and Bi's in Bi₂Se₃ by over half."], "structure": {"cell": {"a": 3.701, "c": 24.877}, "sites": [["In", "3a", 0, 0, 0], ["Sb", "3b", 0, 0, 0.5], ["S", "6c", 0, 0, 0.3926]], "relaxed_in": "r²SCAN+rVV10", "starting_structure": "a calculated one from the Alexandria database"}, "values": {"sites": {"Sb": {"isomer_shift_mm_per_s": -5.78, "quadrupole_coupling_mm_per_s": -11.56, "Vzz_1e21_V_per_m2": 26.4, "asymmetry": 0, "Vzz_axis": "along c (towards a neighbouring S)"}}}, "ground_state": {"method": "r²SCAN+rVV10", "program": "dft", "energy_above_hull_meV_per_atom": 107, "magnetic_order": "none"}, "notes_on_the_results": {"notes": ["By Löwdin's projections, Sb's valence shell holds 1.93 s and 2.78 p electrons, of which the p orbital along the axis of Vzz holds 0.69 electrons, and the two across it 1.04 each on average. These counts move charge from anions to cations, so they compare only between sites with like neighbours, and to about 0.03 electron. In our tests such counts followed large changes of a gradient, but not always those of about 10%. In a few test crystals an s electron was worth about −19 mm/s of shift, and a p electron +1."]}, "run_times": {"this_property": ["r²SCAN+rVV10 single point with electric field gradients, 2 runs (4 atoms): 8 s (5,324 k-points) and 11 s (10,800 k-points) on 16 vCPUs (AMD EPYC).", "r²SCAN+rVV10 single point (4 atoms, 2,700 k-points): 19 s on 4 vCPUs (AMD EPYC).", "Together these used 6.3 vCPU-minutes."]}}